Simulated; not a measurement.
{"formula": "Tl4CePu3S8", "space_group": "R-3m", "property": "effective masses", "method": {"name": "r²SCAN+rVV10 without spin–orbit coupling or phonons, as the bare bands' conductivity masses, averaged over each edge's carriers at 300 K", "program": "The DFT code and BoltzTraP2 26.3.1"}, "notes": ["A carrier's mass is the harmonic mean over directions.", "The distance to the next band is the least at one k-point, among the states within 0.1 eV of the edge.", "A density-of-states mass is that of one band with both spins which would hold as many carriers.", "The moments are held in their order, which a real crystal may have lost at 300 K. Another order, even of nearly the same energy, can halve or double a heavy mass.", "Values are capped at 50 mₑ. A heavier mass is only rough, and the interpolation's noise can make it far too light.", "The calculated cell is nearly 4 copies of a smaller one. That folds the bands, so the next band can be the same one, brought from another wavevector.", "In reality an actinide's 5f bands are much changed by spin–orbit coupling and by correlation, which are left out, so the figures for any edge that is made of them are only a rough guide.", "The remaining notes are on the crystal's structure and ground state.", "r²SCAN leaves the 4f electron of trivalent Ce at the Fermi level, which can make an insulator a metal. A partly filled 4f shell has several states in r²SCAN, and a calculation can end in one that is up to 0.1 eV per atom above the lowest.", "A partly filled 5f shell has several states in r²SCAN, and a calculation can end in one that is up to 0.1 eV per atom above the lowest, with another gap and another ranking of the magnetic orders.", "r²SCAN puts the filled 5f levels of plutonium too high and the empty ones too low, so the real gap may be much wider than r²SCAN's. The ground state leaves out spin–orbit coupling, which may narrow or close its gap.", "r²SCAN+rVV10 can choose the wrong magnetic order, or give one to a crystal that really has none."], "caution": "Some of these results are doubtful; see the notes after them.", "structure": {"cell": {"a": 8.258, "c": 22.102}, "sites": [["Tl", "3a", 0, 0, 0], ["Tl", "9e", 0.5, 0, 0], ["Ce", "3b", 0, 0, 0.5], ["Pu", "9d", 0.5, 0, 0.5], ["S", "6c", 0, 0, 0.2333], ["S", "18h", 0.1649, 0.8351, 0.0988]], "relaxed_in": "r²SCAN+rVV10", "starting_structure": "a calculated one from the Alexandria database"}, "values": {"electron_mass_mₑ": 6.3, "electron_masses_by_direction_mₑ": {"in the ab plane": 4.9, "along c": 14}, "electron_density_of_states_mass_mₑ": 9.9, "effective_density_of_conduction_states_at_300_K_per_cm3": 7.8e+20, "distance_to_the_next_conduction_band_of_its_spin_eV": 0.0, "distance_to_the_conduction_bottom_of_the_other_spin_eV": 0.82, "hole_mass_mₑ": "over 50", "hole_masses_by_direction_mₑ": {"in the ab plane": "over 50", "along c": "over 50"}, "hole_density_of_states_mass_mₑ": 12, "effective_density_of_valence_states_at_300_K_per_cm3": 1.1e+21, "distance_to_the_next_valence_band_of_its_spin_eV": 0.45, "distance_to_the_valence_top_of_the_other_spin_eV": 1.2}, "ground_state": {"method": "r²SCAN+rVV10", "program": "dft", "energy_above_hull_meV_per_atom": 0, "magnetic_order": "ferromagnetic", "kind_of_order_is_decided_in_this_method": false}, "notes_on_the_results": {"notes": ["Holes: 150 mₑ in the ab plane and 380 along c, with a harmonic mean of 190. Their density-of-states mass, that of one band with both spins which would hold as many carriers as all their valleys do, is 12.3 mₑ. At the edge's own wavevector, the next band of its spin lies 0.45 eV lower. Among the states within 0.1 eV of the edge, that vertical distance is no smaller. The other spin's edge lies about 1.20 eV lower.", "The gap of these bands, 0.32 eV, is well under HSE06's, 2.36, so their edges may be other states than the real ones, or have other shapes.", "The conduction band may be cerium's 4f, which r²SCAN misplaces.", "The remaining notes are on the crystal's structure and ground state.", "The ground state's moments on plutonium are the spins alone, without the orbital moments that spin–orbit coupling brings. The real moments on plutonium, and their order, may be quite different, or they may vanish.", "The magnetic order is undecided, since the lowest states are too close to rank with confidence."], "on_the_method": {"known_error": "We have no test on magnets or on bands as narrow as its electrons' and holes', whose masses depend strongly on the functional, and whose real carriers often hop as small polarons."}}, "run_times": {"this_property": ["r²SCAN+rVV10 single point with band energies, 6 runs (16 atoms, 8×8×8 k-mesh, spin-polarised): from 3.2 min (bands at 19 k-points) to 5.8 min (bands at 170 k-points) on 16 vCPUs, summing to 28 min.", "BoltzTraP2, band interpolation and Boltzmann transport (16 atoms, 10 bands, 286 irreducible k-points): 6 s on 4 vCPUs (AMD EPYC).", "Together these used 7.5 vCPU-hours."]}}